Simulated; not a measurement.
{"formula": "Ti2C", "space_group": "R-3m", "property": "plasma frequency and Fermi velocity", "method": {"name": "r²SCAN", "program": "The DFT code and BoltzTraP2 26.3.1", "known_error": "In our tests on 28 metals, its plasma frequencies missed the measured ones by 13% in the median and were mostly too high, most of all in the magnets Fe and FeSn, at 1.7 and 2.6 times the measured."}, "notes": ["BoltzTraP2 interpolated the bands from 512 irreducible k-points. The sums over the Fermi surface are at 300 K, without spin–orbit coupling. The plasma frequency is Drude's, unscreened. All electrons are taken to have one mean free path λ, which isn't calculated. Correlations that make electrons heavier are left out."], "caution": "The crystal's structure or ground state is in some doubt; see the notes after the results.", "values": {"plasma_frequency_eV": 3.75, "rms_fermi_velocity_1e5_m_per_s": 3.23, "resistivity_times_mean_free_path_1e-16_ohm_m2": 12.2, "lowest_plasma_frequency_eV": 2.98, "highest_plasma_frequency_eV": 4.08, "resistivity_times_mean_free_path_along_best_axis_1e-16_ohm_m2": 10.3, "resistivity_times_mean_free_path_along_worst_axis_1e-16_ohm_m2": 18.8}, "structure": {"cell": {"a": 3.078, "c": 14.462}, "sites": [["Ti", "6c", 0, 0, 0.2548], ["C", "3a", 0, 0, 0]], "relaxed_in": "r²SCAN", "starting_structure": "a calculated one from the Alexandria database"}, "ground_state": {"method": "r²SCAN", "program": "dft", "energy_above_hull_meV_per_atom": 20, "magnetic_order": "none"}, "notes_on_the_results": {"notes": ["The plasma frequency is 4.08 eV in the ab plane and 2.98 along c, with a root mean square of 3.75. On their own k-mesh, these sums have 0.68 states per eV and atom at the Fermi level.", "The resistivity times λ is 10.3 × 10⁻¹⁶ Ω m² in the ab plane and 18.8 along c, with a harmonic mean of 12.2.", "The remaining notes are on the crystal's structure and ground state.", "Another structure of this formula, one from the Materials Project in space group Fd-3m, lies 15 meV per atom below the crystal."]}, "run_times": {"this_property": ["r²SCAN single point with band energies, 3 runs (3 atoms, 1,323 k-points): from 6 s (bands at 213 k-points) to 9 s (bands at 512 k-points) on 4 vCPUs (AMD EPYC), summing to 22 s.", "BoltzTraP2, band interpolation and Boltzmann transport, 2 runs (3 atoms, 2 bands): 4 s (213 irreducible k-points) and 4 s (512 irreducible k-points) on 4 vCPUs (Intel Xeon).", "Together these used 2.0 vCPU-minutes."]}}